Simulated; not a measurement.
{"formula": "SmOCl", "space_group": "P4/nmm", "property": "surface energy and band edges", "of": {"face": "(0 0 1)", "termination": "Cl, with Sm at 1.35 Å beneath it as cut"}, "method": {"name": "r²SCAN on a slab, with HSE06 for the band edges that are marked so", "program": "our DFT code", "known_error": "In our tests on ten faces, ionisation energies were on average 0.4 eV off in HSE06 and 0.8 in r²SCAN, and up to 1.1 and 1.7 too low (MgO), and seven faces' affinities 0.3 and 0.4 eV off on average, and up to 0.9 and 1.2; the surface energy is untested."}, "notes": ["The cut breaks 12.6 Sm–Cl (3.08 Å) bonds per nm², for the two new faces together.", "The band edges leave out the 4f levels of Sm, which may really lie in the gap and set the ionisation energy or the affinity.", "The slab is bare and stoichiometric. A learned potential (PET-OMat) chose its cut and starting positions, from which r²SCAN relaxed it, with its middle held. A reconstruction may have been missed.", "The remaining notes are on the crystal's structure and ground state.", "Sm is calculated as trivalent, with its 4f electrons held in the core, so their moment and levels are left out. Its PAW file is pslibrary's, regenerated with an added f projector that was set by agreement with VASP.", "Sm's empty 4f level may really lie below the conduction band, and narrow the gap.", "The gap in r²SCAN is usually too narrow, unless a real 4f level lies inside it."], "caution": "The crystal's structure or ground state is in some doubt; see the notes after the results.", "values": {"surface_energy_J_per_m2": 0.24, "ionisation_energy_eV": 7.63, "electron_affinity_eV": 2.29, "ionisation_energy_hse06_eV": 8.26, "electron_affinity_hse06_eV": 2.05, "gap_at_face_eV": 5.34, "tensile_surface_stress_averaged_over_directions_N_per_m": 1.9, "outer_atoms_move_out_from_slab_middle_A": {"Cl": 0.08}}, "structure": {"origin_choice": 2, "cell": {"a": 3.985, "c": 6.743}, "sites": [["Sm", "2c", 0.25, 0.25, 0.1719], ["O", "2a", 0.75, 0.25, 0], ["Cl", "2c", 0.25, 0.25, 0.6285]], "relaxed_in": "r²SCAN", "starting_structure": "a measured one from the Crystallography Open Database", "slab": {"atoms": 18, "thickness_A": 20.2, "surface_cell": {"a": 3.99, "b": 3.99, "gamma": 90.0}}}, "ground_state": {"method": "r²SCAN", "program": "our DFT code", "energy_above_hull_meV_per_atom": 0, "magnetic_order_without_4f_moments": "none"}, "notes_on_the_results": {"notes": ["The remaining notes are on the crystal's structure and ground state.", "Only estimates put some other structures of this formula higher, so one may still be lower. They rest partly on a stored DFT result in VASP's r²SCAN, shifted by a fit to the scale of our DFT code's r²SCAN, and partly on a structure that a learned potential relaxed, and DFT didn't."]}, "run_times": {"this_property": ["The learned potential PET-OMat, first guess at the structure, which DFT may not use (6 atoms): 8 s on 4 vCPUs (Intel Xeon).", "The learned potential PET-OMat, screening and relaxations of candidate slabs (at most 128 atoms, 12 faces): 1.7 min on 16 vCPUs (Intel Xeon).", "Our DFT code, r²SCAN relaxation in a fixed cell, 2 runs (25 k-points, cell with vacuum): 8 s (12 atoms, 4 steps) and 10 s (18 atoms, 2 steps) on 4 vCPUs.", "Our DFT code, r²SCAN single point, 4 runs: from 4 s (6 atoms, 144 k-points) to 16 s (18 atoms, 36 k-points, cell with vacuum) on 4 vCPUs, summing to 38 s.", "Our DFT code, r²SCAN single point with band energies (18 atoms, 36 k-points, bands at 23 k-points, cell with vacuum): 10 s on 16 vCPUs (Intel Xeon).", "Our DFT code, r²SCAN single point with band energies, 2 runs (6 atoms, bands at 1 k-point): 4 s (64 k-points) and 5 s (75 k-points) on 4 vCPUs (AMD EPYC).", "Our DFT code, HSE06 single point with band energies (6 atoms, 75 k-points, bands at 4 k-points): 30 s on 16 vCPUs (AMD EPYC).", "Our DFT code, HSE06 single point (12 atoms, 16 k-points, cell with vacuum): 34 s on 16 vCPUs (AMD EPYC).", "Together these used 52 vCPU-minutes."]}}